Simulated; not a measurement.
{"formula": "C11H9ClN2", "space_group": "P-1", "property": "electric field gradients and quadrupole couplings", "method": {"name": "r²SCAN+rVV10", "program": "dft", "known_error": "In our tests on 74 crystals, 83 quadrupole couplings of various elements lay typically 10% from the measured ones, and within 25% four times in five, though small ones can be far off."}, "notes": ["The gradients are for atoms at rest. Vzz is the tensor's principal value of largest size. A coupling is the size of eQVzz/h, for the isotope's tabulated quadrupole moment Q (Stone, IAEA, INDC(NDS)-0833, 2021). A site's number counts its element's sites in the structure's order.", "Our tests had no ²H, and no ¹⁴N in a molecule. Where water or a CH₃, NH₃ or NH₄ group turns, a measured coupling is an average, and can be far smaller.", "The remaining notes are on the crystal's structure and ground state.", "In a crystal of molecules, the gap in r²SCAN+rVV10 was typically 35 to 45% narrower than by G₀W₀ in our tests."], "caution": "Some of these results are doubtful; see the notes after them.", "structure": {"cell": {"a": 3.775, "b": 10.66, "c": 12.387, "alpha": 64.93, "beta": 88.11, "gamma": 88.5}, "sites": [["C", "2i", -0.0001, 0.4261, 0.2344], ["C", "2i", 0.0039, 0.6644, 0.088], ["C", "2i", 0.0965, 0.5264, 0.1224], ["C", "2i", 0.1919, 0.5312, 0.6895], ["C", "2i", 0.19, 0.2944, 0.834], ["C", "2i", 0.2186, 0.1229, 0.6937], ["C", "2i", 0.2663, 0.0358, 0.6379], ["C", "2i", 0.2898, 0.3944, 0.721], ["C", "2i", 0.339, 0.0792, 0.8106], ["C", "2i", 0.4303, 0.9069, 0.6977], ["C", "2i", 0.4649, 0.1281, 0.1869], ["H", "2i", 0.0722, 0.3182, 0.2626], ["H", "2i", 0.0884, 0.7429, 0.0019], ["H", "2i", 0.0817, 0.2211, 0.6496], ["H", "2i", 0.171, 0.0681, 0.5482], ["H", "2i", 0.2522, 0.4964, 0.0618], ["H", "2i", 0.3465, 0.1062, 0.9644], ["H", "2i", 0.3408, 0.2283, 0.1354], ["H", "2i", 0.4549, 0.3679, 0.6605], ["H", "2i", 0.47, 0.8358, 0.6567], ["N", "2i", 0.2928, 0.1558, 0.8751], ["N", "2i", 0.495, 0.9544, 0.8692], ["Cl", "2i", 0.3293, 0.6556, 0.5504]], "relaxed_in": "r²SCAN+rVV10", "starting_structure": "a measured one from the Crystallography Open Database"}, "values": {"sites": {"C1": {"Vzz_1e21_V_per_m2": 1.92, "asymmetry": 0.32}, "C2": {"Vzz_1e21_V_per_m2": 2.09, "asymmetry": 0.27}, "C3": {"Vzz_1e21_V_per_m2": 2.98, "asymmetry": 0.13}, "C4": {"Vzz_1e21_V_per_m2": -3.65, "asymmetry": 0.7}, "C5": {"Vzz_1e21_V_per_m2": -2.78, "asymmetry": 0.36}, "C6": {"Vzz_1e21_V_per_m2": 1.96, "asymmetry": 0.42}, "C7": {"Vzz_1e21_V_per_m2": 3.7, "asymmetry": 0.14}, "C8": {"Vzz_1e21_V_per_m2": 1.8, "asymmetry": 0.21}, "C9": {"Vzz_1e21_V_per_m2": -2.23, "asymmetry": 0.93}, "C10": {"Vzz_1e21_V_per_m2": 2.05, "asymmetry": 0.17}, "C11": {"Vzz_1e21_V_per_m2": 2.91, "asymmetry": 0.65}, "H1": {"Vzz_1e21_V_per_m2": 2.94, "asymmetry": 0.08, "isotope": "2H", "quadrupole_coupling_size_MHz": 0.203, "highest_NQR_line_MHz": 0.156}, "H2": {"Vzz_1e21_V_per_m2": 2.86, "asymmetry": 0.08, "isotope": "2H", "quadrupole_coupling_size_MHz": 0.198, "highest_NQR_line_MHz": 0.152}, "H3": {"Vzz_1e21_V_per_m2": 2.9, "asymmetry": 0.07, "isotope": "2H", "quadrupole_coupling_size_MHz": 0.2, "highest_NQR_line_MHz": 0.154}, "H4": {"Vzz_1e21_V_per_m2": 2.86, "asymmetry": 0.04, "isotope": "2H", "quadrupole_coupling_size_MHz": 0.198, "highest_NQR_line_MHz": 0.15}, "H5": {"Vzz_1e21_V_per_m2": 2.9, "asymmetry": 0.06, "isotope": "2H", "quadrupole_coupling_size_MHz": 0.201, "highest_NQR_line_MHz": 0.154}, "H6": {"Vzz_1e21_V_per_m2": 2.78, "asymmetry": 0.25, "isotope": "2H", "quadrupole_coupling_size_MHz": 0.192, "highest_NQR_line_MHz": 0.156}, "H7": {"Vzz_1e21_V_per_m2": 2.81, "asymmetry": 0.08, "isotope": "2H", "quadrupole_coupling_size_MHz": 0.194, "highest_NQR_line_MHz": 0.149}, "H8": {"Vzz_1e21_V_per_m2": 2.89, "asymmetry": 0.08, "isotope": "2H", "quadrupole_coupling_size_MHz": 0.2, "highest_NQR_line_MHz": 0.154}, "H9": {"Vzz_1e21_V_per_m2": 2.89, "asymmetry": 0.08, "isotope": "2H", "quadrupole_coupling_size_MHz": 0.2, "highest_NQR_line_MHz": 0.154}, "N1": {"Vzz_1e21_V_per_m2": -8.41, "asymmetry": 0.37, "isotope": "14N", "quadrupole_coupling_size_MHz": 4.15, "highest_NQR_line_MHz": 3.5}, "N2": {"Vzz_1e21_V_per_m2": -7.87, "asymmetry": 0.09, "isotope": "14N", "quadrupole_coupling_size_MHz": 3.89, "highest_NQR_line_MHz": 3.01}, "Cl": {"Vzz_1e21_V_per_m2": 34.3, "asymmetry": 0.1, "Vzz_axis": "towards a neighbouring C", "isotope": "35Cl", "quadrupole_coupling_size_MHz": 67.7, "highest_NQR_line_MHz": 33.9}}}, "ground_state": {"method": "r²SCAN+rVV10", "program": "dft", "energy_above_hull_meV_per_atom": 247, "magnetic_order": "none"}, "notes_on_the_results": {"notes": ["By Löwdin's projections, Cl's p orbital along the axis of Vzz holds 1.28 electrons, and the two across it 1.94 each on average. These counts move charge from anions to cations, so they compare only between sites with like neighbours, and to about 0.03 electron. In our tests such counts followed large changes of a gradient, but not always those of about 10%.", "Where the asymmetry is near 1, Vzz's sign and axis say little."]}, "run_times": {"this_property": ["r²SCAN+rVV10 single point with electric field gradients (46 atoms, 90 k-points): 20 s on 16 vCPUs (AMD EPYC).", "r²SCAN+rVV10 single point (46 atoms, 90 k-points): 29 s on 16 vCPUs (Intel Xeon).", "Together these used 13 vCPU-minutes."]}}